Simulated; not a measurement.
{"formula": "YCo3Si7", "space_group": "R-3c", "property": "relaxed structure and formation energy", "method": {"name": "r²SCAN", "program": "dft", "known_error": "On alloys and other crystals with few anions or none in our tests, it missed measured formation enthalpies by 0.05 eV per atom and volumes by 1.5% on average. Its competing phases and elements may have used any of our builds. Put on one zero, their energies agreed within 0.13 meV per atom in nine of ten, but about one magnetic run in fifty ended in another state."}, "notes": ["A learned potential took the relaxation's first steps, and DFT finished it. No distortion of lower symmetry was looked for, except any that an order of spins or orbitals brings, so the crystal may be unstable against one.", "The hull is built from a list of measured and predicted phases of these elements, in the same method. Most of those were relaxed by a learned potential and then loosely by DFT, which in a few left the potential's cell as it was.", "In our tests the cohesive energies of 22 transition metals missed by 0.4 eV per atom on average, and a compound carries its elements' errors in proportion.", "The states at the Fermi level are averaged over about 0.1 eV.", "A label such as Si1 counts that element's sites, in the structure's order.", "The formation energy is relative to hcp Y (ferromagnetic in r²SCAN, unlike the real metal; the moments lower that metal by about 40 meV per Y atom), ferromagnetic fcc Co (lower in r²SCAN than its usual form) and diamond Si.", "Our list of phases has no other structure of this formula, so none was compared.", "r²SCAN puts the magnetic metals Cr, Fe and Co too low in energy beside many of their compounds, so one that has been made can seem unstable, most of all where that element is among its competing phases. In our tests, the formation energies of CoSb, Co₂P, Zr₂Co, HfCo₂, FeGe, FeSi and Cr₃Si lay about 0.1 to 0.2 eV per atom above measured ones, but those of Pt's alloys with Cr or Fe (CrPt₃, FePt, FePt₃ and Fe₃Pt) lay about as far below."], "values": {"formation_energy_eV_per_atom": -0.45, "energy_above_hull_meV_per_atom": 56, "cohesive_energy_eV_per_atom": 5.08, "band_gap_eV": 0.0, "states_at_fermi_level_per_eV_per_atom": 0.17, "unenhanced_sommerfeld_coefficient_mJ_per_K2_per_mol_of_atoms": 0.39, "density_g_per_cm3": 5.27, "volume_Å3_per_atom": 13.24, "magnetic_order": "none", "dimensions_of_bonding": 3, "is_polar": false, "nearest_neighbours_Å": {"Co–Si": 2.3, "Y–Co": 2.94}, "neighbours": {"Y": "6 Co at 2.94 Å and 12 Si (6 at 2.99 and 6 at 3.03 Å)", "Co": "7 Si at 2.30 to 2.41 Å and 2 Y at 2.94 Å", "Si1": "3 Co at 2.33 Å and 6 Si at 2.60 Å", "Si2": "3 Co (1 at 2.30, 1 at 2.37 and 1 at 2.41 Å), 5 Si at 2.56 to 2.61 Å and 2 Y at 2.99 and 3.03 Å"}, "shortest_distances_of_other_pairs_Å": {"Co–Co": 3.93}, "lowest_mixture_of_other_formulas": [{"formula": "YCo3Si6", "space_group": "P-3m1", "share_of_atoms": 0.909, "formation_energy_eV_per_atom": -0.557, "structure_is_from": "our own calculations"}, {"formula": "Si", "share_of_atoms": 0.091}], "energy_above_that_mixture_meV_per_atom": 56}, "structure": {"cell": {"a": 7.295, "c": 18.954}, "sites": [["Y", "6b", 0, 0, 0], ["Co", "18e", 0.3199, 0, 0.25], ["Si", "6a", 0, 0, 0.25], ["Si", "36f", 0.0116, 0.2083, 0.1372]], "relaxed_in": "r²SCAN", "before_relaxation": {"source": "a guess, made by putting other elements into a known structure and scaling its cell", "space_group": "R-3c", "cell": {"a": 7.34, "c": 19.256}, "sites": [["Y", "6b", 0, 0, 0], ["Co", "18e", 0.3223, 0, 0.25], ["Si", "6a", 0, 0, 0.25], ["Si", "36f", 0.0119, 0.2047, 0.1365]]}}, "notes_on_the_results": {"notes": ["No lower state came from starting with parallel spins."]}, "run_times": {"relaxation_and_ground_state": ["The learned potential PET-OMat, first guess at the structure, which DFT may not use (22 atoms): 10 s on 4 vCPUs (AMD EPYC).", "r²SCAN single point, 2 runs (22 atoms): 11 s (5×5×5 k-mesh, light settings) and 17 s (50 k-points, spin-polarised) on 4 vCPUs (AMD EPYC).", "r²SCAN single point, 3 runs (22 atoms): from 10 s to 16 s (both of those: 5×5×5 k-mesh, spin-polarised, light settings) on 16 vCPUs (AMD EPYC), summing to 39 s.", "r²SCAN relaxation (22 atoms, 5×5×5 k-mesh, 4 steps): 13 s on 16 vCPUs (AMD EPYC).", "r²SCAN single point with band energies (22 atoms, 196 k-points, bands at 101 k-points): 17 s on 16 vCPUs (AMD EPYC).", "Together these used 21 vCPU-minutes."]}}